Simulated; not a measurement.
{"material": "amorphous Ga₃₀Ge₁₀Te₄₄Se₁₆", "nominal_atomic_percent": {"Ga": 30.0, "Ge": 10.0, "Se": 16.0, "Te": 44.0}, "how_its_cells_were_made": "A learned potential (a NEP) cooled 6 melts of about 100 atoms (starting temperature 1200 K) at 0.7 K/ps, under 0.3 GPa, and another, PET-MAD, annealed them. VASP, in r²SCAN+rVV10 without spin, then relaxed each glass's atoms and volume at 0 K. The melts were cooled under a load, which was chosen to bring six trial glasses near their measured densities. So fast a quench leaves more disorder than a real glass has, and the composition may really crystallise or unmix.", "cell": "Number 2 of 6. One cell's values scatter about the glass's.", "atoms_in_the_cell": {"Ga": 30, "Ge": 10, "Se": 16, "Te": 44}, "structure": {"method": "A learned potential's quench, last relaxed in r²SCAN+rVV10 by our DFT code.", "cubic_cell_side_angstrom": 14.48, "positions_angstrom": {"Ga": [[0.7, 2.67, 14.3], [1.44, 8.52, 8.57], [8.12, 12.32, 13.52], [1.41, 10.75, 11.79], [10.89, 0.12, 10.3], [5.18, 9.61, 13.6], [7.82, 1.01, 1.93], [2.88, 2.36, 7.71], [11.9, 11.35, 10.35], [4.16, 4.09, 12.77], [6.46, 10.7, 5.68], [10.11, 11.87, 6.99], [12.66, 5.78, 14.04], [12.42, 1.92, 12.94], [6.24, 6.39, 11.48], [8.0, 1.06, 7.77], [10.85, 8.54, 8.37], [1.15, 5.86, 6.28], [4.94, 14.08, 8.89], [14.38, 14.09, 12.35], [7.99, 9.24, 1.83], [13.12, 2.92, 5.11], [2.82, 3.88, 4.16], [9.0, 3.18, 4.89], [10.35, 6.78, 11.03], [3.93, 10.73, 8.53], [13.52, 11.4, 3.48], [1.94, 9.57, 1.25], [6.74, 4.51, 6.98], [3.94, 1.77, 1.28]], "Ge": [[4.52, 8.75, 3.07], [14.33, 7.71, 10.5], [5.49, 1.66, 5.01], [7.41, 2.97, 13.28], [11.21, 1.92, 2.37], [5.07, 3.35, 8.46], [11.54, 10.83, 0.43], [11.4, 8.8, 1.98], [2.4, 10.38, 5.06], [10.28, 11.43, 4.48]], "Se": [[3.81, 8.32, 8.5], [9.46, 7.53, 2.55], [5.23, 12.02, 10.04], [8.9, 3.28, 7.32], [0.28, 2.03, 11.97], [4.24, 11.72, 6.26], [3.94, 4.1, 1.97], [12.56, 14.19, 13.86], [5.89, 8.19, 1.14], [12.04, 10.63, 7.94], [12.87, 3.41, 0.38], [0.1, 7.93, 6.69], [9.75, 8.98, 10.41], [6.06, 5.34, 13.61], [6.23, 14.3, 6.65], [11.94, 9.54, 4.29]], "Te": [[4.08, 5.1, 10.28], [1.31, 11.08, 9.12], [2.66, 8.81, 13.27], [11.14, 4.28, 3.91], [0.03, 11.26, 1.08], [1.55, 0.76, 1.31], [13.15, 2.59, 7.69], [0.03, 5.59, 12.13], [6.13, 8.21, 5.04], [6.89, 4.63, 4.37], [13.42, 0.83, 3.65], [6.53, 1.55, 9.93], [2.76, 1.45, 5.21], [9.09, 9.97, 14.03], [0.32, 4.68, 4.05], [8.26, 5.26, 10.15], [8.05, 3.5, 1.32], [13.41, 7.18, 1.6], [5.45, 0.14, 2.7], [5.61, 12.13, 14.03], [10.43, 14.48, 7.61], [0.49, 12.3, 5.41], [10.18, 6.07, 13.47], [13.34, 9.73, 12.01], [2.48, 0.24, 9.08], [9.22, 0.67, 4.15], [4.83, 1.61, 13.28], [3.66, 11.19, 2.65], [7.35, 6.96, 8.03], [2.24, 7.54, 2.86], [0.9, 4.08, 8.29], [6.39, 8.92, 11.45], [9.54, 12.45, 11.0], [12.33, 6.45, 9.26], [3.7, 5.68, 5.85], [2.12, 4.95, 14.35], [7.83, 11.07, 7.82], [2.16, 12.98, 12.82], [9.55, 7.33, 6.41], [7.8, 11.44, 3.4], [8.89, 0.21, 14.2], [13.32, 13.61, 9.94], [11.34, 12.73, 2.45], [10.6, 2.52, 11.23]]}}, "density": {"method": "The volume that VASP's r²SCAN+rVV10 gave after the learned potential's quench.", "known_error": "It was about 4% under the measured density in 32 chalcogenide glasses and films.", "g_per_cm3": 5.3}, "thermal_conductivity": {"method": "Calculated by the harmonic theory of Allen and Feldman, in r²SCAN+rVV10 without spin, by our plane-wave PAW DFT code. That relaxed the cell's atoms again at its volume, to 0.003 eV/Å, and found its force constants by perturbation theory, at 420 eV and Γ. They were interpolated to 4×4×4 wavevectors. The long-ranged forces of the Born charges are left out in this cell, where the filled and empty levels at that k-point, which may be a defect's, lie within 0.5 eV, and the levels there are smeared by 0.05 eV. A mode's diffusivity sums its couplings to the others by the heat flux, and we gave that sum's delta function a Gaussian's standard deviation of 0.38 meV, which is four spacings of the lower half of the modes. The modes have Bose–Einstein statistics, and the structure is frozen at every temperature. Anharmonicity, the long free paths of sound waves, any electrons' heat and a film's interfaces are left out.", "known_error": "It usually reads low, and it failed its check on changes. For about 35 chalcogenide glasses and films at room temperature, it gave a median of about 0.75 of the measured value, and 0.6 to 1.15 for eight in ten. Most bulk selenides read about 0.7, as did Ge₂Sb₂Te₅, the best-measured film, while one laboratory's films and two Te-rich glasses mostly read high. It followed the changes among bulk Ge–Ga–Se glasses, but among like tellurides it did worse than assuming none. Other temperatures are unchecked, and many such glasses soften or crystallise below 600 K.", "at_300_k_w_per_m_k": 0.156, "along_x_y_and_z_at_300_k_w_per_m_k": [0.182, 0.138, 0.149], "by_temperature_w_per_m_k": {"100 K": 0.143, "150 K": 0.151, "200 K": 0.154, "250 K": 0.155, "300 K": 0.156, "400 K": 0.157, "500 K": 0.158, "600 K": 0.158}}, "run_times": ["r²SCAN+rVV10 relaxation, perturbation theory and Allen–Feldman sums in our DFT code (100 atoms): 3,473 s on 16 vCPUs (AMD EPYC)."]}